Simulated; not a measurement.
{"formula": "W2MoTe2Se4", "space_group": "P3m1", "property": "orbital make-up of the electronic states", "method": {"name": "r²SCAN+rVV10, with Löwdin's projections of the states", "program": "our DFT code", "known_error": "In our tests on 61 crystals, our DFT code and VASP agreed within 0.05 eV on a centre and 1 point on a share nine times in ten, but another choice of orbitals often changes a share by 10 to 60% of itself, and typically moves a centre by 0.1 eV, or by 0.3 for an early metal's d and 0.7 for a metal's p."}, "notes": ["Our DFT code projects the states on free atoms' orbitals, made orthogonal by Löwdin's method, and our own script averages over energy, so counts and shares are approximate.", "A shell's centre is the mean energy of the middle 80% of its filled states, over all its element's atoms, and its marks are the means around their 10% and 90% points. Its count includes its share of the bonds, so a formally empty shell has one too.", "Energies are from the valence-band top, and states are counted down to −17 eV. A shell may have gaps between its marks, so its centre is a mean and needn't be a level. Weight in a distant band can pull a mark far out, and the centre too.", "The shares of the highest filled and the lowest empty state are means over any states that are degenerate with them. Those within 0.3 eV can differ, since a flatter band nearby can outweigh that state.", "The rest of the states lies in shells that aren't named, such as most elements' outer s, or in no orbital, as between the atoms. Most metals' empty p shells aren't projected on, so their neighbours' counts and shares take in part of that weight.", "These states are calculated without spin–orbit coupling, which would split Se 4p, Te 5p and W 5d, and could mix or swap the make-up of the band edges.", "The remaining notes are on the crystal's structure and ground state.", "The ground state's two gaps alone don't show whether spin–orbit coupling has inverted the bands.", "Without spin–orbit coupling, a narrow gap in r²SCAN+rVV10 of a compound of Sb, Te, Hg or Tl can be too wide as well as too narrow.", "With spin–orbit coupling a gap in r²SCAN+rVV10 is usually too narrow, unless the bands are inverted, so it needn't be nearer the real one than the gap without."], "caution": "The crystal's structure or ground state is in some doubt; see the notes after the results.", "values": {"filled_shells": {"W 5d": {"electrons_per_atom": 5.1, "centre_eV": -2.91, "lower_mark_eV": -7.4, "upper_mark_eV": -0.7}, "Mo 4d": {"electrons_per_atom": 5.2, "centre_eV": -3.29, "lower_mark_eV": null, "upper_mark_eV": -1.2}, "Te 5s": {"electrons_per_atom": 1.8, "centre_eV": -11.37, "lower_mark_eV": -13.0, "upper_mark_eV": -5.9}, "Te 5p": {"electrons_per_atom": 4.1, "centre_eV": -3.32, "lower_mark_eV": -6.1, "upper_mark_eV": -0.8}, "Se 4p": {"electrons_per_atom": 4.2, "centre_eV": -3.9, "lower_mark_eV": -6.1, "upper_mark_eV": -1.9}}, "shares_within_0.3_eV_of_the_valence_band_top_percent": {"Te 5p": 50, "W 5d": 42, "Mo 4d": 1, "Se 4p": 1, "the rest": 6}, "shares_within_0.3_eV_of_the_conduction_band_bottom_percent": {"Mo 4d": 81, "Se 4p": 13, "the rest": 5}, "shares_of_the_highest_filled_state_percent": {"W 5d": 78, "Te 5p": 15, "Mo 4d": 1, "the rest": 6}, "shares_of_the_lowest_empty_state_percent": {"Mo 4d": 82, "Se 4p": 11, "the rest": 7}}, "structure": {"cell": {"a": 3.376, "c": 20.884}, "sites": [["W", "1a", 0, 0, 0], ["W", "1a", 0, 0, 0.3604], ["Mo", "1b", "1/3", "2/3", 0.6714], ["Te", "1b", "1/3", "2/3", 0.0893], ["Te", "1b", "1/3", "2/3", 0.9106], ["Se", "1a", 0, 0, 0.5932], ["Se", "1a", 0, 0, 0.7497], ["Se", "1b", "1/3", "2/3", 0.2819], ["Se", "1b", "1/3", "2/3", 0.4389]], "relaxed_in": "r²SCAN+rVV10", "starting_structure": "a calculated one from the Alexandria database"}, "ground_state": {"method": "r²SCAN+rVV10", "program": "our DFT code", "energy_above_hull_meV_per_atom": 66, "magnetic_order": "none"}, "notes_on_the_results": {"notes": ["Part of Mo 4d lies far down, among the s bands, which pull its lower mark down to −7.7 eV, so that isn't given as a value.", "The remaining notes are on the crystal's structure and ground state.", "Another structure of this formula, one from the Materials Project in space group P-6m2, lies 26 meV per atom below the crystal."]}, "run_times": {"this_property": ["Our DFT code, r²SCAN+rVV10 single point with density of states (9 atoms, 300 k-points, 1,083-point k-mesh for the density of states): 16 s on 16 vCPUs (AMD EPYC)."]}}